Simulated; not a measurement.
{"property": "adsorption energy", "adsorbate": "H2O", "adsorbate_name": "water", "adsorbate_formula": "H2O", "surface": "bare Cu(100)", "series": ["Adsorption of the hydrides of C, N, O and F on bare Cu(100), changing the element", "Adsorption of water and the alcohols, ROH, on bare Cu(100), changing the group R", "Adsorption of OHx on bare Cu(100), changing the number of H", "Adsorption of oxidants on bare Cu(100), changing the oxidant", "Adsorption of H2O on bare Cu, changing the face"], "definition": "The energy of the slab with one adsorbate, less those of the relaxed clean slab and the free adsorbate, so that a negative one means binding. It has no zero-point, thermal or spin–orbit term.", "method": "Plane-wave PAW DFT, with a dipole correction and Gaussian smearing of 0.2 eV, extrapolated to none. r²SCAN+rVV10 relaxed the slabs at a cutoff of 570 eV with a shifted 2×2 mesh, and their energies are single points with a shifted 4×4 mesh. rev-vdW-DF2, vdW-DF2 and RPBE each relaxed the lowest structure and its references again, with no search of its own (so a looser form may be lower in it) and with the slab scaled to its own lattice, at 510 eV (570 for vdW-DF2). The free adsorbate is in a box, at Γ with 0.01 eV of smearing. The DFT code's cutoffs are the middle of a smooth edge, and its single points have its search for lower electronic states. The slab's runs have no spin.", "slab": "The slab was cut from the bulk crystal, with 4 atomic layers. The lowest 2 are held at the bulk's places. Its cell has 64 Cu, and one adsorbate on one side, which is 0.99 per nm².", "search": "The learned potential PET-MAD with D3 and another learned potential proposed poses from 208 starts and 24 further moves. DFT took a few steps in 8 trials, and went on to relax 3. The search was for the whole molecule, and didn't look for its reactions, whose products may lie much lower. Starts were put in contact, so a barrier may lie between the gas and a structure here.", "known_errors": "Against 16 measured energies of NH₃ and small organic molecules on Cu, Ag, Au and Pt, r²SCAN+rVV10 failed our check. It missed them by 0.22 eV on average (31% of their mean), always binding too strongly, and changes between like cases by 0.22 eV (42%). The other methods' errors in the energies were 11% in rev-vdW-DF2, 34% in vdW-DF2 and 55% in RPBE (4 cases). Against the RPA on its own structures, on Cu, Ru, Mo and TiN, r²SCAN+rVV10 bound molecules more strongly by 0.42 eV on average (44%, in 38 cases), and atoms and radicals by 0.45 eV (12%, in 17). rev-vdW-DF2 did so by 21% and 13%. In 70 random cases, two searches that were at least as thorough as this one differed by over 0.05 eV in five (by up to 1.2 eV, or about 50%), and in a sixth only one of them found a minimum with the molecule whole. So a lower structure is missed in a few per cent or more. In 25 cases, 1.3 to 2 times the area moved the energy by 0.02 eV on average (1%), and 0.19 at most. On ten metallic faces two more held layers moved CO's and O's energies by 0.06 eV on average (2%), and by 0.13 at most.", "adsorption_energy_eV": {"r²SCAN+rVV10": -0.5, "rev-vdW-DF2": -0.36, "vdW-DF2": -0.27, "RPBE": -0.07}, "agreement": "The 4 functionals agree on the sign. They span 0.43 eV, or 86% of r²SCAN+rVV10's value.", "in_r²SCAN+rVV10": {"geometry": {"about": "A bond here is a distance within 0.4 Å of the sum of two covalent radii, or 0.3 Å with H.", "binding": "Its O is bonded to 1 Cu of the surface.", "bonds_to_the_surface": {"adsorbate O (which had bonds to 2 H) to surface Cu": {"ang": [2.18], "bond_index_ICOBI": [0.12]}}, "height_of_its_lowest_O_over_the_outermost_Cu_ang": 2.26, "its_most_changed_bonds_free_and_adsorbed_ang": {"O–H": [[0.96, 0.968], [0.96, 0.967]]}, "angles_free_and_adsorbed_deg": {"at its bonded O": [[104.4], [105.2]]}, "largest_move_in_the_slab_but_for_H_ang": {"Cu": 0.1}, "shortest_distance_to_its_periodic_images_ang": 8.53}, "parts_of_the_energy_eV": {"straining_the_slab": 0.03, "straining_the_adsorbate": 0.0, "joining_the_two_in_those_shapes": -0.53}, "rVV10's_term_within_the_whole_eV": -0.12, "bader_charges_e": {"net_on_the_adsorbate's_atoms": 0.01, "at_its_closest_bonds_before_and_after": {"adsorbate O (which had bonds to 2 H)": [-1.14, -1.17], "surface Cu": [-0.02, 0.16]}}, "dipole_of_the_free_adsorbate_debye": 1.84, "work_function_clean_and_covered_eV": [4.66, 4.21], "d_band_centre_of_the_clean_site_from_the_fermi_level_eV": {"Cu": -2.5}, "vibrations": {"about": "Harmonic and unscaled. The slab is fixed but for atoms bonded to the adsorbate (unless 6.5 or more times as heavy as their partner), so some modes are partly the slab's. The zero-point change is with all of it fixed. The adsorbed list has only modes with over 12% of their kinetic energy on the adsorbate. Modes against the surface are rough, and those under 100 cm⁻¹ aren't listed.", "free_per_cm": [3914, 3808, 1639], "adsorbed_per_cm": [3783, 3681, 1604, 457, 424, 226, 128], "change_of_zero_point_energy_on_adsorption_eV": 0.06}, "other_relaxed_structures": [{"binding": "Its O is bonded to 2 Cu of the surface.", "closest_bonds": ["adsorbate O (which had bonds to 2 H) to surface Cu, 2.33 Å", "adsorbate O (which had bonds to 2 H) to surface Cu, 2.33 Å"], "energy_from_the_same_zero_eV": -0.42}], "structure": {"about": "In Å, from the slab's nearest atom, with z along the outward normal.", "cell_ang": [[10.07, 0.0, 0.0], [0.0, 10.07, 0.0], [0.0, 0.0, 22.0]], "adsorbate": ["O 0.02 0.25 2.16", "H -0.73 0.84 2.37", "H 0.81 0.78 2.35"], "nearest_atoms_of_the_slab": ["Cu 0.00 0.00 0.00", "Cu 0.00 2.56 -0.12", "Cu 2.55 0.01 -0.11", "Cu -2.55 0.01 -0.11", "Cu 2.52 2.53 -0.10", "Cu -2.52 2.53 -0.10", "Cu 0.00 -2.54 -0.10", "Cu 1.25 1.26 -1.82", "Cu -1.25 1.26 -1.82", "Cu 2.52 -2.51 -0.10"]}}, "as_the_other_functionals_relaxed_it": {"rev-vdW-DF2": {"lattice_longer_by_percent": 1.3, "bond_from_its_O_to_Cu_ang": 2.23}, "vdW-DF2": {"lattice_longer_by_percent": 5.4, "bond_from_its_O_to_Cu_ang": 2.38}, "RPBE": {"lattice_longer_by_percent": 3.2, "binding": "Its O is near enough to the surface's Cu for a long or partial bond.", "distance_from_its_O_to_Cu_ang": 2.47}}, "orbital_levels_from_the_vacuum_eV": {"about": "An empty level within 1.2 eV of the vacuum is left out.", "r²SCAN+rVV10": {"free_adsorbate": {"highest_filled": -7.59}}}, "runs_below": "They are those on the slab with its adsorbate, and any that ran out of memory. The references' had like inputs, and are left out with their warnings. The first steps were stopped after six on purpose, which the DFT code can call a failure.", "run_times": ["relaxations with a learned potential, and not DFT (67 atoms): 11 s on one shared H100.", "search for poses with the learned potential PET-MAD-S 1.6.0 and D3 (67 atoms): 509 s on 16 vCPUs (AMD EPYC).", "r²SCAN+rVV10 first steps from several poses in the DFT code, 2 runs (67 atoms): 549 to 928 s each on 8 vCPUs (AMD EPYC, Intel Xeon).", "r²SCAN+rVV10 relaxation, 2 runs (67 atoms): 74 to 409 s each on 8 vCPUs (AMD EPYC).", "r²SCAN+rVV10 forces at displaced structures, for vibrations, in the DFT code (67 atoms): 1,125 s on 8 vCPUs (AMD EPYC).", "r²SCAN+rVV10 single point, 2 runs (67 atoms): 215 to 403 s each on 16 vCPUs (AMD EPYC).", "rev-vdW-DF2 relaxation (67 atoms): 314 s on 8 vCPUs (AMD EPYC).", "rev-vdW-DF2 single point (67 atoms): 73 s on 16 vCPUs (AMD EPYC).", "vdW-DF2 relaxation (67 atoms): 336 s on 8 vCPUs (AMD EPYC).", "vdW-DF2 single point (67 atoms): 73 s on 16 vCPUs (AMD EPYC).", "RPBE relaxation (67 atoms): 202 s on 8 vCPUs (AMD EPYC).", "RPBE single point (67 atoms): 56 s on 16 vCPUs (AMD EPYC)."]}